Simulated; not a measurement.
{"subject": "Diffusion of Si along the coincidence interface of Rh(111) with O-terminated α-quartz SiO2(0001)", "series": ["Solutes and the host's own atoms diffusing along the coincidence interface of Rh(111) with O-terminated α-quartz SiO2(0001), in which the moving element changes", "Diffusion of Si along interfaces of Rh (fcc), in which the liner or cap changes"], "method": "Plane-wave PAW r²SCAN, at a cutoff of 540 eV, with no spin–orbit coupling, zero-point energy, tunnelling or entropy. The periodic cell has 160 sites and one defect, 9.7 Å from its images. Its size is fixed, as are the atoms at its second interface, 14.8 Å away through the Rh and 11.1 Å on the other side. The perfect crystal's cell has 108 sites, and meshes that are about as dense. A learned potential proposed the defect's forms and the hops between them, some of several atoms at once, from 4.5 Å into the Rh, where heights are negative, to 1.0 Å beyond the interface. The guest wasn't tried on the sites of the SiO2 or inside that, where it may lie lower. An optimiser of ours then relaxed on r²SCAN's forces the forms that might be lowest, and the forms and saddles of the lowest routes, aiming at 0.03 eV/Å, on 6 k-points and with a Gaussian smearing of 0.25 eV. Those runs had no spin. It passed by those of the host's hops that the potential, corrected by the case's DFT results, put about 0.3 eV or more under their route's top. For some lesser hop it found only a path that stays under the route's top, and no saddle. Hops in which atoms pass from site to site in a ring round the cell were left out. Each relaxed hop was traced from end to end, in steps that move no atom by more than about 1 Å, so a short one may have no points but its ends and its top. No frequencies were calculated. Each energy is a single point on 28 k-points, with a search for lower electronic states, extrapolated from a smearing of 0.15 eV. There the program solves a few k-points and interpolates to the rest, and the search's trials take a coarser mesh. The other methods are such single points on r²SCAN's deciding structures, on 28 k-points, scaled to their own volume of Rh: PBEsol (510 eV, lengths × 0.9943) and RPBE (510 eV, lengths × 1.0142). Lengths, charges and moments are r²SCAN's. A route is a chain of hops that carries Si on without end, at least partly along the named direction, and its migration barrier is its highest point over that defect's lowest form. A guest and its vacancy or extra atom travel together, within about half the cell's width, so routes on which they part are left out. Each activation energy counts from the lowest state in its own cell, so where the interface binds the mover it can have a higher one than the crystal and still carry more. An activation energy adds the cost of forming that defect from the lowest state of Si in the same cell, with the host's atoms taken from or given to the perfect crystal.", "known_errors": "In random cases without a gap, a second search, twice as hard and on another potential, changed the easiest direction's value by 0.03 eV on average (2% of the mean value), and by over 0.1 eV in 4 of 32, and the other direction's by 0.02 eV on average (1% of the mean value), and by over 0.1 eV in 3 of 32. In tests, mostly of metals' grain boundaries, a new search in a cell of about twice the area changed the easiest direction's value by 0.15 eV on average (8% of the mean value), and by over 0.1 eV in 7 of 12, and the other direction's by 0.13 eV on average (6% of the mean value), and by over 0.1 eV in 3 of 11. One ordered boundary or interface at 0 K isn't a real one, which is more disordered and has many routes.", "lab_check": "This sort missed its lab check, of activation energies along wires' interfaces. Differences between liners or caps were off by 0.39 eV, or 128% of their measured size. Real liners and caps are often amorphous, and ours are crystals.", "clean_interface": {"method": "r²SCAN", "surface_cells_of_wire_and_partner": [13, 4], "angle_between_their_shortest_lattice_vectors_deg": 13.9, "wire_strain_percent": 0, "partner_principal_strains_percent": [-1.5, -1.5], "wire_thickness_A": 14.8, "partner_thickness_A": 11.1, "wire_atoms_in_a_full_layer": 13, "wire_atoms_added_at_the_interface": 1, "wires_outer_layers": [{"atoms": 1, "spacing_from_the_partners_first_layer_A": -0.61}, {"atoms": 13, "spacing_from_the_partners_first_layer_A": 1.71}], "pairs_across_the_interface": {"Rh-O": {"shortest_A": 1.97, "within_2.5_A": {"pairs_per_nm2": 20.9, "mean_A": 2.13}}, "Rh-Si": {"shortest_A": 2.73, "within_3.04_A": {"pairs_per_nm2": 3.7, "mean_A": 2.9}}}, "work_of_parting_one_layer_within_the_wire_J_m2": 4.72, "found_by": "learned potentials' searches over translations and the number of the wire's atoms, with the lowest forms relaxed in r²SCAN. The orientation and termination were chosen, and the interface was kept sharp."}, "doubts": ["Some of these results are doubtful; see the notes after them."], "in_the_perfect_crystal": [{"defect": "Si on a site", "searched": {"PET-MAD": {"starts": 5, "forms": 1}, "r²SCAN": {"forms": 1}}, "forms": [{"form": "A", "Si": {"neighbours_A": {"Rh": [2.66, 2.66, 2.66, 2.66, 2.66, 2.66, 2.66, 2.66, 2.66, 2.66, 2.66, 2.66]}, "next_atom_beyond_those_A": 3.8, "Voronoi_volume_A3": 13.3, "from_the_nearest_Rh_site_A": 0.0, "Bader_charge_e": 0.66}, "over_the_lowest_form_eV": {"r²SCAN": 0.0}}], "lowest_form_over_the_lowest_state_of_Si_here_eV": {"r²SCAN": 0.0, "PBEsol": 0.0, "RPBE": 0.0}}, {"defect": "Si in place of Rh, with one Rh vacancy", "searched": {"PET-MAD": {"starts": 20, "forms": 5, "paths": 9}, "r²SCAN": {"forms": 1, "paths": 2}}, "forms": [{"form": "A", "Si": {"neighbours_A": {"Rh": [2.6, 2.6, 2.6, 2.6, 2.66, 2.66, 2.68, 2.68, 2.68, 2.68, 2.69]}, "next_atom_beyond_those_A": 3.75, "Voronoi_volume_A3": 14.1, "from_the_nearest_Rh_site_A": 0.04, "Bader_charge_e": 0.65}, "emptiest_Rh_site_before_it_was_emptied": {"neighbours_A": {"Rh": [2.69, 2.69, 2.69, 2.69, 2.69, 2.69, 2.69, 2.69, 2.69, 2.69, 2.69, 2.69]}, "next_atom_beyond_those_A": 3.8, "Voronoi_volume_A3": 13.7}, "nearest_atom_to_that_site_now_A": 2.61, "Si_to_that_A": 2.65, "over_the_lowest_form_eV": {"r²SCAN": 0.0}}], "lowest_form_over_the_lowest_state_of_Si_here_eV": {"r²SCAN": 1.71, "PBEsol": 1.93, "RPBE": 1.59}, "main_hops": [{"hop": 1, "between_forms": ["A", "A"], "atoms_that_move_A": [["Si", 2.61]], "Si_at_the_top": {"neighbours_A": {"Rh": [2.32, 2.32, 2.32, 2.32]}, "next_atom_beyond_those_A": 2.95, "Voronoi_volume_A3": 16.3, "Bader_charge_e": 1.22}, "top_over_its_two_ends_eV": {"r²SCAN": [0.42, 0.42]}, "top_over_the_lowest_form_eV": {"r²SCAN": 0.42}}, {"hop": 2, "between_forms": ["A", "A"], "atoms_that_move_A": [["Rh", 2.55]], "Rh_at_the_top": {"neighbours_A": {"Si": [2.28], "Rh": [2.44, 2.51, 2.71, 2.71, 2.72]}, "next_atom_beyond_those_A": 3.19, "Voronoi_volume_A3": 17.2, "Bader_charge_e": -0.29}, "top_over_its_two_ends_eV": {"r²SCAN": [1.15, 1.15]}, "top_over_the_lowest_form_eV": {"r²SCAN": 1.15}}], "lowest_route_in_any_direction": {"hops_in_a_repeat": 4, "repeat_A": 2.69, "highest_hop": 2, "migration_barrier_eV": {"r²SCAN": 1.15, "PBEsol": 1.31, "RPBE": 1.03}}}, {"defect": "Si as an interstitial, or on a site beside an interstitial Rh atom", "not_calculated": "The learned potential put this defect's forms, and any routes that it found, over 1 eV above another's."}], "at_the_interface": [{"defect": "Si on a site", "searched": {"PET-MAD": {"starts": 42, "forms": 26}, "r²SCAN": {"forms": 4}}, "forms": [{"form": "A", "Si": {"height_A": 1.08, "neighbours_A": {"O": [1.63, 1.64, 1.65]}, "next_atom_beyond_those_A": 2.26, "Voronoi_volume_A3": 9.4, "from_the_nearest_Rh_site_A": 0.45, "Bader_charge_e": 2.98}, "host_atoms_well_off_their_sites": 2, "over_the_lowest_form_eV": {"r²SCAN": 0.0}}], "lowest_form_over_the_lowest_state_of_Si_here_eV": {"r²SCAN": 0.0, "PBEsol": 0.0, "RPBE": 0.0}}, {"defect": "Si in place of Rh, with one Rh vacancy", "searched": {"PET-MAD": {"starts": 292, "forms": 349, "paths": 321}, "r²SCAN": {"forms": 28, "paths": 19, "further_tops_looked_at": 3}}, "forms": [{"form": "A", "Si": {"height_A": -0.46, "neighbours_A": {"O": [1.66]}, "next_atom_beyond_those_A": 2.48, "Voronoi_volume_A3": 12.8, "from_the_nearest_Rh_site_A": 0.46, "Bader_charge_e": 1.42}, "emptiest_Rh_site_before_it_was_emptied": {"height_A": 1.38, "neighbours_A": {"O": [1.97, 2.06, 2.07, 2.1]}, "next_atom_beyond_those_A": 2.46, "Voronoi_volume_A3": 12.4}, "nearest_atom_to_that_site_now_A": 1.88, "Si_to_that_A": 3.19, "host_atoms_well_off_their_sites": 1, "over_the_lowest_form_eV": {"r²SCAN": 0.0}}, {"form": "B", "Si": {"height_A": -0.54, "neighbours_A": {"O": [1.79]}, "next_atom_beyond_those_A": 2.45, "Voronoi_volume_A3": 13.2, "from_the_nearest_Rh_site_A": 0.39, "Bader_charge_e": 1.31}, "emptiest_Rh_site_before_it_was_emptied": {"height_A": -1.01, "neighbours_A": {"O": [2.04]}, "next_atom_beyond_those_A": 2.59, "Voronoi_volume_A3": 13.3}, "nearest_atom_to_that_site_now_A": 1.8, "Si_to_that_A": 2.83, "host_atoms_well_off_their_sites": 1, "over_the_lowest_form_eV": {"r²SCAN": 1.33}}, {"form": "C", "Si": {"height_A": -0.44, "neighbours_A": {"O": [1.75, 1.85]}, "next_atom_beyond_those_A": 2.31, "Voronoi_volume_A3": 13.3, "from_the_nearest_Rh_site_A": 1.27, "Bader_charge_e": 1.93, "moment_muB": -0.0}, "emptiest_Rh_site_before_it_was_emptied": {"height_A": -1.01, "neighbours_A": {"O": [2.04]}, "next_atom_beyond_those_A": 2.59, "Voronoi_volume_A3": 13.3}, "nearest_atom_to_that_site_now_A": 1.61, "Si_to_that_A": 1.61, "over_the_lowest_form_eV": {"r²SCAN": 1.6}}], "lowest_form_over_the_lowest_state_of_Si_here_eV": {"r²SCAN": 1.98, "PBEsol": 1.4, "RPBE": 1.52}, "main_hops": [{"hop": 1, "between_forms": ["one that isn't listed", "one that isn't listed"], "atoms_that_move_A": [["Rh", 2.67]], "Rh_at_the_top": {"height_A": -0.59, "neighbours_A": {"O": [2.23], "Si": [2.4], "Rh": [2.5, 2.56]}, "next_atom_beyond_those_A": 2.93, "Voronoi_volume_A3": 18.8, "Bader_charge_e": 0.15, "moment_muB": 0.85}, "top_over_the_lowest_form_eV": {"r²SCAN": 1.79}}, {"hop": 2, "between_forms": ["one that isn't listed", "one that isn't listed"], "atoms_that_move_A": [["Rh", 2.21]], "Rh_at_the_top": {"height_A": -0.87, "neighbours_A": {"Si": [2.31], "Rh": [2.4, 2.55, 2.75, 2.76]}, "next_atom_beyond_those_A": 3.13, "Voronoi_volume_A3": 17.7, "Bader_charge_e": -0.15, "moment_muB": 0.45}, "top_over_the_lowest_form_eV": {"r²SCAN": 1.8}}, {"hop": 3, "between_forms": ["C", "B"], "atoms_that_move_A": [["Si", 1.32], ["O", 0.99]], "Si_at_the_top": {"height_A": -0.44, "neighbours_A": {"O": [1.78, 2.12], "Rh": [2.32, 2.35]}, "next_atom_beyond_those_A": 2.64, "Voronoi_volume_A3": 13.1, "Bader_charge_e": 1.67, "moment_muB": -0.0}, "top_over_its_two_ends_eV": {"r²SCAN": [0.25, 0.53]}, "top_over_the_lowest_form_eV": {"r²SCAN": 1.86}}], "lowest_route_along_[-101]": {"hops_in_a_repeat": 18, "repeat_A": {"[-101]": 6.72, "[1-21]": 6.98}, "highest_hop": 3, "migration_barrier_eV": {"r²SCAN": 1.86, "PBEsol": 2.45, "RPBE": 2.22}}, "lowest_route_along_[1-21]": {"hops_in_a_repeat": 18, "repeat_A": {"[-101]": 6.72, "[1-21]": 6.98}, "highest_hop": 3, "migration_barrier_eV": {"r²SCAN": 1.86, "PBEsol": 2.45, "RPBE": 2.22}}}, {"defect": "Si as an interstitial, or on a site beside an interstitial Rh atom", "searched": {"PET-MAD": {"starts": 324, "forms": 124, "paths": 172}, "r²SCAN": {"forms": 10, "paths": 7, "further_tops_looked_at": 8}}, "forms": [{"form": "A", "Si": {"height_A": 0.73, "neighbours_A": {"O": [1.62, 1.69]}, "next_atom_beyond_those_A": 2.25, "Voronoi_volume_A3": 10.5, "from_the_nearest_Rh_site_A": 2.07, "Bader_charge_e": 2.52}, "host_atoms_well_off_their_sites": 2, "over_the_lowest_form_eV": {"r²SCAN": 0.0}}, {"form": "B", "Si": {"height_A": 0.7, "neighbours_A": {"O": [1.62, 1.68]}, "next_atom_beyond_those_A": 2.24, "Voronoi_volume_A3": 10.6, "from_the_nearest_Rh_site_A": 2.04, "Bader_charge_e": 2.55}, "host_atoms_well_off_their_sites": 2, "over_the_lowest_form_eV": {"r²SCAN": 0.06}}, {"form": "C", "Si": {"height_A": 0.65, "neighbours_A": {"O": [1.63, 1.65]}, "next_atom_beyond_those_A": 2.23, "Voronoi_volume_A3": 10.0, "from_the_nearest_Rh_site_A": 2.08, "Bader_charge_e": 2.52}, "host_atoms_well_off_their_sites": 1, "over_the_lowest_form_eV": {"r²SCAN": 0.44}}, {"form": "D", "Si": {"height_A": 1.09, "neighbours_A": {"O": [1.61, 1.81, 1.92], "Rh": [2.19]}, "next_atom_beyond_those_A": 2.66, "Voronoi_volume_A3": 10.4, "from_the_nearest_Rh_site_A": 2.21, "Bader_charge_e": 2.42}, "host_atoms_well_off_their_sites": 1, "over_the_lowest_form_eV": {"r²SCAN": 1.34}}], "main_hops": [{"hop": 1, "between_forms": ["D", "C"], "atoms_that_move_A": [["Si", 3.87], ["O", 1.11], ["O", 1.09], ["O", 0.98], ["O", 0.84]], "Si_at_the_top": {"height_A": 1.13, "neighbours_A": {"O": [1.61, 1.91, 1.93, 2.28], "Rh": [2.23]}, "next_atom_beyond_those_A": 2.7, "Voronoi_volume_A3": 10.1, "Bader_charge_e": 2.38}, "top_over_its_two_ends_eV": {"r²SCAN": [0.15, 1.05]}}], "lowest_route_along_[-101]": {"hops_in_a_repeat": 6, "repeat_A": {"[-101]": 9.41, "[1-21]": 2.33}, "highest_hop": 1}, "lowest_route_along_[1-21]": {"hops_in_a_repeat": 6, "repeat_A": {"[-101]": 9.41, "[1-21]": 2.33}, "highest_hop": 1}}], "result": {"in the perfect crystal": {"carried_in_r²SCAN_by": "Si in place of Rh, with one Rh vacancy", "activation_energy_eV": {"r²SCAN": 2.86, "PBEsol": 3.24, "RPBE": 2.62}}, "along [-101]": {"carried_in_r²SCAN_by": "Si as an interstitial, or on a site beside an interstitial Rh atom", "activation_energy_eV": {"r²SCAN": 2.94, "PBEsol": 2.93, "RPBE": 3.25}}, "along [1-21]": {"carried_in_r²SCAN_by": "Si as an interstitial, or on a site beside an interstitial Rh atom", "activation_energy_eV": {"r²SCAN": 2.94, "PBEsol": 2.93, "RPBE": 3.25}}, "segregation_energy_eV_negative_if_bound": {"r²SCAN": -2.99, "PBEsol": -2.79, "RPBE": -3.13}, "easiest_top_over_the_lowest_state_in_the_perfect_crystal_eV": {"r²SCAN": -0.04, "PBEsol": 0.14, "RPBE": 0.11}, "easiest_direction_less_the_perfect_crystal_eV": {"r²SCAN": 0.09, "PBEsol": -0.31, "RPBE": 0.63}, "agreement": "The methods disagree on the sign. In PBEsol the activation energy is lower along the interface. In r²SCAN and RPBE the activation energy is higher along the interface. They span 0.94 eV, or 149% of the largest.", "with_the_segregation_energy_counted": {"about": "That difference plus the segregation energy is the change in the activation energy of the flux of Si, while it's dilute and in equilibrium with the perfect crystal. A strongly bound one soon fills its sites, and then gains less.", "easiest_direction_less_the_perfect_crystal_eV": {"r²SCAN": -2.9, "PBEsol": -3.1, "RPBE": -2.51}, "agreement": "The methods agree on the sign. In r²SCAN, PBEsol and RPBE that flux has a lower activation energy along the interface. They span 0.59 eV, or 19% of the largest."}, "log10_rates": {"about": "The common logarithm of (kT/h) exp(−E/kT), per second, with that activation energy as E. The prefactor is assumed, and entropies and correlation are left out, so it may be off by a few powers of ten.", "at_100_C": {"easiest direction": {"r²SCAN": -26.8, "PBEsol": -26.7, "RPBE": -31.0, "spread": 4.3}, "perfect crystal": {"r²SCAN": -25.7, "PBEsol": -30.9, "RPBE": -22.5, "spread": 8.4}}, "at_400_C": {"easiest direction": {"r²SCAN": -8.9, "PBEsol": -8.8, "RPBE": -11.2, "spread": 2.4}, "perfect crystal": {"r²SCAN": -8.3, "PBEsol": -11.1, "RPBE": -6.5, "spread": 4.6}}}}, "structures": {"of": "Si as an interstitial, or on a site beside an interstitial Rh atom, at the interface, relaxed in r²SCAN", "cell_A": [[9.4058, 2.3273, 0.0], [-6.7184, 6.982, 0.0], [1.2485, 0.1723, 25.9086]], "interface_at_z_A": 12.95, "symbols": "Si Si Si Si O O O O O O O O Rh Rh Rh Rh Rh Rh Rh Rh Rh Rh Rh Rh Rh O O O O O O O O Si Si Si Si O O O O O O O O Si Si Si Si O O O O O O O O Si Si Si Si O O O O O O O O Si Si Si Si O O O O O O O O Rh Rh Rh Rh Rh Rh Rh Rh Rh Rh Rh Rh Rh Rh Rh Rh Rh Rh Rh Rh Rh Rh Rh Rh Rh Rh Rh Rh Rh Rh Rh Rh Rh Rh Rh Rh Rh Rh Rh Rh Rh Rh Rh Rh Rh Rh Rh Rh Rh Rh Rh Rh Rh Rh Rh Rh Rh Rh Rh Rh Rh Rh Rh Rh Rh Rh Rh Rh Rh Rh Rh Rh Rh Rh Rh Rh Rh Rh Rh Si", "lowest_form_A": [[6.76, 2.8, 22.11], [3.54, 5.82, 22.06], [2.09, 1.31, 22.21], [-1.37, 5.14, 22.06], [6.55, 1.61, 23.21], [3.37, 4.38, 22.75], [-4.51, 6.91, 23.08], [-1.42, 3.8, 22.94], [-1.53, 6.42, 23.09], [1.36, 2.38, 23.24], [3.61, 6.9, 23.31], [6.4, 4.16, 22.87], [-2.98, 6.44, 24.56], [2.43, 1.87, 24.94], [1.06, 4.14, 24.84], [-0.33, 6.39, 24.82], [5.12, 1.81, 24.82], [3.71, 4.15, 24.73], [2.33, 6.46, 24.86], [1.05, 8.77, 24.84], [6.4, 4.16, 24.82], [5.03, 6.44, 24.83], [3.72, 8.83, 24.82], [-0.25, 1.8, 24.83], [-1.66, 4.07, 24.86], [5.14, 1.4, 13.69], [1.08, 3.82, 14.76], [9.26, 1.65, 14.02], [5.6, 5.94, 13.68], [0.46, 6.41, 14.1], [3.88, 3.66, 13.72], [-3.66, 6.21, 14.28], [8.45, 4.27, 14.24], [1.17, 5.4, 15.15], [4.49, 2.56, 14.72], [-3.54, 4.68, 14.85], [9.04, 2.88, 14.98], [5.69, 3.17, 15.61], [2.66, 5.89, 15.41], [1.0, 1.26, 15.52], [-1.92, 4.74, 15.39], [0.34, 5.39, 16.55], [3.51, 1.77, 15.74], [5.08, 6.53, 16.16], [8.13, 2.47, 16.23], [6.64, 2.6, 16.8], [3.61, 6.13, 16.69], [2.18, 1.46, 16.59], [-1.12, 4.8, 16.86], [-0.61, 8.14, 17.26], [3.58, 4.77, 17.56], [-4.57, 7.08, 17.46], [-1.19, 3.3, 17.42], [-1.72, 5.87, 17.92], [1.96, 2.69, 17.61], [3.12, 7.36, 17.61], [6.63, 3.61, 18.04], [-1.05, 7.23, 18.53], [2.62, 3.87, 18.49], [3.83, 8.57, 18.42], [7.32, 4.95, 18.6], [-2.24, 7.95, 19.33], [1.4, 4.71, 19.13], [9.32, 2.45, 19.01], [6.15, 5.97, 18.99], [0.23, 6.98, 19.48], [3.52, 3.35, 19.71], [4.69, 8.03, 19.66], [-1.12, 2.34, 19.86], [1.04, 5.81, 20.26], [4.34, 2.16, 20.41], [5.68, 6.89, 20.22], [9.1, 3.35, 20.34], [5.81, 2.64, 20.81], [2.37, 6.3, 21.02], [1.18, 1.33, 20.88], [-2.47, 5.29, 20.9], [0.08, 5.17, 21.37], [3.58, 1.66, 21.73], [4.92, 5.96, 21.26], [8.28, 2.65, 21.54], [-2.92, 5.52, 1.04], [2.51, 0.87, 1.03], [1.16, 3.21, 1.1], [-0.21, 5.52, 1.02], [-1.54, 7.84, 1.11], [3.83, 3.2, 1.03], [2.48, 5.52, 1.1], [1.16, 7.86, 1.04], [6.52, 3.21, 1.03], [5.14, 5.52, 1.04], [3.85, 7.86, 1.05], [-0.19, 0.85, 1.09], [-1.56, 3.2, 1.09], [-1.55, 4.72, 3.25], [-2.87, 7.05, 3.27], [2.5, 2.4, 3.24], [1.15, 4.74, 3.25], [-0.2, 7.05, 3.24], [5.19, 2.4, 3.26], [3.84, 4.72, 3.24], [2.49, 7.05, 3.27], [7.87, 2.39, 3.23], [6.53, 4.72, 3.25], [-4.23, 4.74, 3.22], [-5.57, 7.06, 3.24], [-0.19, 2.4, 3.25], [-0.19, 3.95, 5.43], [-1.53, 6.28, 5.43], [3.84, 1.62, 5.44], [2.5, 3.95, 5.43], [1.16, 6.28, 5.44], [6.53, 1.62, 5.44], [5.18, 3.95, 5.44], [3.84, 6.28, 5.44], [2.5, 8.6, 5.44], [7.88, 3.94, 5.43], [-2.89, 3.94, 5.43], [-4.22, 6.27, 5.44], [1.16, 1.62, 5.43], [1.15, 3.18, 7.62], [-0.17, 5.51, 7.6], [-1.52, 7.83, 7.64], [3.85, 3.18, 7.63], [2.51, 5.51, 7.65], [1.17, 7.83, 7.64], [6.55, 3.17, 7.64], [5.2, 5.5, 7.62], [3.84, 7.82, 7.64], [-0.18, 0.85, 7.62], [-1.52, 3.16, 7.61], [-2.88, 5.5, 7.61], [2.49, 0.85, 7.63], [2.52, 2.4, 9.8], [1.21, 4.73, 9.83], [-0.18, 7.03, 9.79], [5.2, 2.4, 9.78], [3.85, 4.74, 9.79], [2.5, 7.04, 9.91], [7.89, 2.37, 9.87], [6.54, 4.69, 9.83], [5.18, 7.06, 9.81], [-5.56, 7.01, 9.84], [-0.18, 2.38, 9.77], [-1.57, 4.71, 9.74], [-2.89, 7.04, 9.78], [3.86, 1.59, 11.89], [2.53, 3.95, 12.02], [1.12, 6.28, 12.06], [6.52, 1.65, 11.96], [5.18, 3.96, 11.94], [3.87, 6.3, 12.0], [2.52, 8.62, 12.03], [7.88, 3.95, 11.99], [-2.86, 3.94, 11.92], [-4.2, 6.3, 12.08], [1.22, 1.62, 11.95], [-0.21, 4.0, 11.84], [-1.54, 6.22, 11.86], [-1.6, 6.5, 14.31], [0.36, 2.85, 13.69]], "top_of_the_easiest_route_A": [[6.76, 2.8, 22.11], [3.54, 5.82, 22.06], [2.09, 1.31, 22.21], [-1.37, 5.14, 22.06], [6.55, 1.61, 23.21], [3.37, 4.38, 22.75], [-4.51, 6.91, 23.08], [-1.42, 3.8, 22.94], [-1.53, 6.42, 23.09], [1.36, 2.38, 23.24], [3.61, 6.9, 23.31], [6.4, 4.16, 22.87], [-2.98, 6.44, 24.56], [2.43, 1.87, 24.94], [1.06, 4.14, 24.84], [-0.33, 6.39, 24.82], [5.12, 1.81, 24.82], [3.71, 4.15, 24.73], [2.33, 6.46, 24.86], [1.05, 8.77, 24.84], [6.4, 4.16, 24.82], [5.03, 6.44, 24.83], [3.72, 8.83, 24.82], [-0.25, 1.8, 24.83], [-1.66, 4.07, 24.86], [5.06, 1.44, 13.76], [1.09, 3.92, 14.61], [9.36, 1.67, 14.04], [5.51, 5.93, 13.66], [0.4, 6.49, 14.11], [3.6, 3.68, 13.86], [-3.71, 6.2, 14.31], [7.82, 3.97, 14.0], [1.13, 5.46, 15.11], [4.39, 2.59, 14.71], [-3.59, 4.64, 14.84], [8.73, 2.93, 14.78], [5.39, 3.1, 15.82], [2.61, 5.98, 15.4], [0.66, 1.56, 15.4], [-1.97, 4.69, 15.37], [0.32, 5.31, 16.52], [2.95, 1.91, 15.38], [5.04, 6.5, 16.18], [8.0, 2.47, 16.15], [6.55, 2.56, 16.83], [3.56, 6.08, 16.68], [1.84, 1.46, 16.56], [-1.16, 4.75, 16.82], [-0.65, 8.07, 17.27], [3.5, 4.66, 17.46], [-4.86, 7.01, 17.24], [-1.22, 3.25, 17.39], [-1.74, 5.81, 17.9], [1.89, 2.6, 17.67], [3.06, 7.22, 17.71], [6.62, 3.56, 18.08], [-1.08, 7.16, 18.53], [2.59, 3.82, 18.49], [3.74, 8.49, 18.41], [7.31, 4.91, 18.6], [-2.25, 7.89, 19.35], [1.4, 4.66, 19.14], [9.28, 2.4, 19.03], [6.14, 5.93, 18.98], [0.22, 6.93, 19.46], [3.55, 3.31, 19.66], [4.78, 8.07, 19.55], [-1.11, 2.32, 19.85], [1.04, 5.78, 20.26], [4.35, 2.13, 20.41], [5.69, 6.91, 20.18], [9.1, 3.33, 20.35], [5.82, 2.62, 20.8], [2.37, 6.29, 21.0], [1.19, 1.32, 20.86], [-2.45, 5.28, 20.88], [0.09, 5.16, 21.38], [3.58, 1.66, 21.73], [4.9, 6.0, 21.23], [8.28, 2.65, 21.54], [-2.91, 5.52, 1.05], [2.52, 0.87, 1.04], [1.17, 3.21, 1.1], [-0.2, 5.52, 1.02], [-1.53, 7.84, 1.11], [3.84, 3.2, 1.03], [2.49, 5.52, 1.11], [1.17, 7.87, 1.04], [6.53, 3.21, 1.03], [5.15, 5.53, 1.04], [3.86, 7.86, 1.05], [-0.18, 0.85, 1.1], [-1.55, 3.2, 1.09], [-1.53, 4.73, 3.26], [-2.85, 7.06, 3.27], [2.52, 2.4, 3.24], [1.17, 4.74, 3.25], [-0.18, 7.05, 3.24], [5.21, 2.4, 3.26], [3.86, 4.73, 3.25], [2.51, 7.06, 3.27], [7.89, 2.4, 3.23], [6.55, 4.72, 3.25], [-4.21, 4.74, 3.23], [-5.55, 7.06, 3.24], [-0.17, 2.41, 3.25], [-0.16, 3.96, 5.43], [-1.51, 6.28, 5.44], [3.87, 1.63, 5.45], [2.53, 3.96, 5.43], [1.19, 6.29, 5.44], [6.56, 1.63, 5.44], [5.21, 3.96, 5.44], [3.87, 6.29, 5.45], [2.53, 8.61, 5.44], [7.91, 3.95, 5.44], [-2.85, 3.95, 5.44], [-4.2, 6.28, 5.44], [1.19, 1.63, 5.45], [1.19, 3.19, 7.62], [-0.14, 5.52, 7.6], [-1.49, 7.83, 7.64], [3.88, 3.19, 7.62], [2.53, 5.51, 7.66], [1.21, 7.84, 7.63], [6.58, 3.18, 7.63], [5.23, 5.52, 7.61], [3.88, 7.83, 7.65], [-0.14, 0.86, 7.65], [-1.49, 3.18, 7.62], [-2.83, 5.5, 7.64], [2.53, 0.85, 7.64], [2.56, 2.39, 9.8], [1.23, 4.73, 9.86], [-0.13, 7.05, 9.79], [5.25, 2.42, 9.77], [3.9, 4.75, 9.77], [2.55, 7.05, 9.92], [7.94, 2.38, 9.85], [6.6, 4.72, 9.79], [5.23, 7.07, 9.8], [-5.51, 7.05, 9.87], [-0.13, 2.39, 9.82], [-1.48, 4.7, 9.8], [-2.84, 7.05, 9.78], [3.93, 1.61, 11.87], [2.6, 4.0, 11.95], [1.16, 6.31, 12.06], [6.58, 1.66, 11.93], [5.27, 3.98, 11.88], [3.93, 6.31, 11.99], [2.58, 8.63, 12.04], [7.95, 3.97, 11.99], [-2.8, 3.96, 11.93], [-4.15, 6.3, 12.07], [1.27, 1.66, 12.06], [-0.14, 3.96, 11.93], [-1.49, 6.24, 11.87], [-1.66, 6.5, 14.34], [4.34, 11.82, 14.08]]}, "notes_on_the_results": {"doubts": ["For Si as an interstitial, or on a site beside an interstitial Rh atom, at the interface: the host can rebuild around it into a structure that is 0.52 eV lower in r²SCAN, at the relaxations' settings. That was set aside, so its forms here are only metastable, and a route through rebuilt ones might have a lower top.", "For Si as an interstitial, or on a site beside an interstitial Rh atom, at the interface: its highest hop along [-101] moves 5 atoms at once, by 7.9 Å in all, in a cell only 9.7 Å wide, so its barrier may depend on that width.", "For Si as an interstitial, or on a site beside an interstitial Rh atom, at the interface: its highest hop along [1-21] moves 5 atoms at once, by 7.9 Å in all, in a cell only 9.7 Å wide, so its barrier may depend on that width."]}, "run_times": ["search for forms and paths on the learned potential PET-MAD, 26 runs (107 to 161 atoms): 2 to 4,875 s each on 8 vCPUs (AMD EPYC, AMD EPYC 9755, Intel Xeon).", "search for forms and paths on the learned potential PET-MAD, 5 runs (159 to 161 atoms): 2 to 5,467 s each on 16 vCPUs (AMD EPYC 9755, Intel Xeon).", "r²SCAN relaxations of forms, paths and saddles in the DFT code, 77 runs (159 to 161 atoms): 114 to 6,344 s each on 16 vCPUs (AMD EPYC, AMD EPYC 9755, Intel Xeon).", "r²SCAN single point, with a search for lower electronic states, in the DFT code, 17 runs (107 to 161 atoms): 39 to 93 s each on one H100.", "PBEsol stresses of the perfect crystal, for its lattice, in the DFT code (1 atoms): 6 s on 16 vCPUs (AMD EPYC).", "PBEsol single point, with a search for lower electronic states, in the DFT code, 11 runs (107 to 161 atoms): 22 to 35 s each on one H100.", "RPBE stresses of the perfect crystal, for its lattice, in the DFT code (1 atoms): 5 s on 16 vCPUs (AMD EPYC).", "RPBE single point, with a search for lower electronic states, in the DFT code, 10 runs (107 to 161 atoms): 24 to 40 s each on one H100.", "force constants on the learned potential PET-MAD, from which DFT's optimiser starts, 10 runs (159 atoms): 60 to 106 s each on 8 vCPUs (AMD EPYC 9755).", "r²SCAN relaxations of forms, paths and saddles in the DFT code, 10 runs (159 atoms): 16 to 45 s each on one H100.", "RPBE single point, with a search for lower electronic states, in the DFT code (160 atoms): 27 s on one H200.", "r²SCAN relaxations of forms, paths and saddles in the DFT code, 4 runs (107 to 108 atoms): 339 to 690 s each on 8 vCPUs (AMD EPYC, Intel Xeon).", "r²SCAN single point, with a search for lower electronic states, in the DFT code (108 atoms): 37 s on one H200."]}